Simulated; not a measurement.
{"formula": "C8H14O10S2", "space_group": "P2_1", "property": "relaxed structure and formation energy", "method": {"name": "r²SCAN+rVV10", "program": "dft", "known_error": "On molecular and organic crystals with hydrogen in our tests, none with a Hubbard U, it put 14 formation energies 0.1 eV per atom below their measured enthalpies, and made volumes 5% too small, on average. Its competing phases and elements may have used any of our builds. Put on one zero, their energies agreed within 0.13 meV per atom in nine of ten, but about one magnetic run in fifty ended in another state."}, "notes": ["The hull is built from a list of measured and predicted phases of these elements, in the same method. Most of those were relaxed by a learned potential and then loosely by DFT, which in a few left the potential's cell as it was.", "The formation energy leaves out zero-point energy, which matters with so much hydrogen.", "The cohesive energy is relative to free atoms, and not to free molecules.", "An organic compound can lie far above the hull and still keep, since its bonds change only over high barriers.", "The groups are judged by their atoms' distances, and leave out bonds to metals.", "A label such as C1 counts that element's sites, in the structure's order.", "The formation energy is relative to graphite, H₂ molecules, O₂ molecules and orthorhombic S₈.", "Our list of phases has no other structure of this formula, so none was compared.", "In a crystal of molecules, the gap in r²SCAN+rVV10 was typically 35 to 45% narrower than by G₀W₀ in our tests."], "values": {"formation_energy_eV_per_atom": -0.62, "energy_above_hull_meV_per_atom": 222, "cohesive_energy_eV_per_atom": 4.41, "band_gap_eV": 5.22, "gap_is_direct": false, "least_direct_gap_eV": 5.24, "density_g_per_cm3": 1.79, "volume_Å3_per_atom": 9.14, "magnetic_order": "none", "covalent_groups_of_non_metals_per_formula_unit": {"C8H14O10S2": 1}, "dimensions_of_bonding": 0, "is_polar": true, "nearest_neighbours_Å": {"H–O": 0.98, "C–H": 1.09, "C–O": 1.2, "O–S": 1.43}, "neighbours": {"C1, C2, C3 and C4": "1 H at 1.09 to 1.10 Å, 1 O at 1.41 to 1.47 Å and 2 C at 1.51 to 1.53 Å", "C5 and C8": "3 H at 1.09 Å and 1 S at 1.74 to 1.75 Å", "C6": "2 O at 1.20 and 1.34 Å (123° apart) and 1 C at 1.52 Å", "C7": "2 H at 1.09 Å (110° apart), 1 O at 1.46 Å and 1 C at 1.51 Å (O–C–C 106°)", "H1, H2, H3, H5, H7, H8, H9, H10, H11, H12, H13 and H14": "1 C at 1.09 to 1.10 Å", "H4 and H6": "1 O at 0.98 Å, facing 1 O at 1.82 to 1.91 Å (O–H···O 151 to 162°)", "O1 and O8": "1 C at 1.42 to 1.46 Å and 1 S at 1.59 to 1.61 Å (C–O–S 116 to 121°)", "O2, O5, O6 and O9": "1 S at 1.43 to 1.45 Å", "O3 and O4": "1 H at 0.98 Å and 1 C at 1.41 Å", "O7": "2 C at 1.34 and 1.47 Å (110° apart)", "O10": "1 C at 1.20 Å", "S1": "3 O (1 at 1.43, 1 at 1.44 and 1 at 1.61 Å, the nearest two 119° apart) and 1 C at 1.75 Å", "S2": "3 O (1 at 1.44, 1 at 1.45 and 1 at 1.59 Å) and 1 C at 1.74 Å"}, "lowest_mixture_of_other_formulas": [{"formula": "H2O", "space_group": "R-3", "share_of_atoms": 0.618, "formation_energy_eV_per_atom": -1.067, "structure_is_from": "the Materials Project"}, {"formula": "C", "share_of_atoms": 0.191}, {"formula": "CO2", "space_group": "Pa-3", "share_of_atoms": 0.132, "formation_energy_eV_per_atom": -1.384, "structure_is_from": "the Materials Project"}, {"formula": "S", "share_of_atoms": 0.059}], "energy_above_that_mixture_meV_per_atom": 222}, "structure": {"cell": {"a": 5.62, "b": 8.794, "c": 12.847, "beta": 101.64}, "sites": [["C", "2a", 0.029, 0, 0.1223], ["C", "2a", 0.0368, 0.35, 0.9342], ["C", "2a", 0.0619, 0.1415, 0.2781], ["C", "2a", 0.1204, 0.5399, 0.7947], ["C", "2a", 0.2277, 0.8131, 0.5114], ["C", "2a", 0.2993, 0.06, 0.2764], ["C", "2a", 0.2943, 0.3555, 0.9982], ["C", "2a", 0.4365, 0.6241, 0.248], ["H", "2a", 0.0202, 0.093, 0.0654], ["H", "2a", 0.0313, 0.2596, 0.8756], ["H", "2a", 0.068, 0.2555, 0.2442], ["H", "2a", 0.1427, 0.8948, 0.9532], ["H", "2a", 0.2467, 0.7102, 0.4667], ["H", "2a", 0.2667, 0.4336, 0.6917], ["H", "2a", 0.2246, 0.9143, 0.4624], ["H", "2a", 0.2875, 0.6002, 0.8294], ["H", "2a", 0.2702, 0.5873, 0.2719], ["H", "2a", 0.3698, 0.8195, 0.5825], ["H", "2a", 0.3416, 0.2474, 0.0389], ["H", "2a", 0.4264, 0.3821, 0.9491], ["H", "2a", 0.4121, 0.728, 0.201], ["H", "2a", 0.4161, 0.1384, 0.683], ["O", "2a", 0.016, 0.1485, 0.3823], ["O", "2a", 0.0765, 0.4282, 0.3781], ["O", "2a", 0.1313, 0.8113, 0.0019], ["O", "2a", 0.1632, 0.4062, 0.7414], ["O", "2a", 0.2445, 0.2785, 0.5391], ["O", "2a", 0.264, 0.0301, 0.8704], ["O", "2a", 0.2805, 0.9898, 0.1823], ["O", "2a", 0.2971, 0.4754, 0.0773], ["O", "2a", 0.4506, 0.8365, 0.7743], ["O", "2a", 0.4778, 0.0521, 0.346], ["S", "2a", 0.0524, 0.3052, 0.4491], ["S", "2a", 0.4718, 0.9805, 0.8287]], "relaxed_in": "r²SCAN+rVV10", "before_relaxation": {"source": "a measured one from the Crystallography Open Database", "space_group": "P2_1", "cell": {"a": 5.711, "b": 8.941, "c": 12.99, "beta": 101.71}, "sites": [["C", "2a", 0.0223, 0, 0.1234], ["C", "2a", 0.0463, 0.3533, 0.9326], ["C", "2a", 0.0613, 0.1374, 0.2791], ["C", "2a", 0.1195, 0.539, 0.7914], ["C", "2a", 0.2187, 0.8066, 0.5139], ["C", "2a", 0.2925, 0.0563, 0.2754], ["C", "2a", 0.3011, 0.3581, 0.9944], ["C", "2a", 0.4362, 0.6167, 0.2445], ["H", "2a", 0.026, 0.0798, 0.08], ["H", "2a", 0.053, 0.2738, 0.882], ["H", "2a", 0.073, 0.2378, 0.252], ["H", "2a", 0.118, 0.8788, 0.962], ["H", "2a", 0.231, 0.7358, 0.48], ["H", "2a", 0.234, 0.4248, 0.697], ["H", "2a", 0.234, 0.8978, 0.474], ["H", "2a", 0.273, 0.5818, 0.821], ["H", "2a", 0.292, 0.5818, 0.268], ["H", "2a", 0.336, 0.8328, 0.569], ["H", "2a", 0.35, 0.2678, 0.033], ["H", "2a", 0.399, 0.3878, 0.951], ["H", "2a", 0.411, 0.7058, 0.206], ["H", "2a", 0.438, 0.1258, 0.701], ["O", "2a", 0.0222, 0.1429, 0.3833], ["O", "2a", 0.0875, 0.4151, 0.3818], ["O", "2a", 0.116, 0.8145, 0.0023], ["O", "2a", 0.1593, 0.406, 0.7404], ["O", "2a", 0.2388, 0.2679, 0.5394], ["O", "2a", 0.2674, 0.0286, 0.8705], ["O", "2a", 0.2707, 0.9878, 0.1819], ["O", "2a", 0.3058, 0.4765, 0.0738], ["O", "2a", 0.4535, 0.8365, 0.7808], ["O", "2a", 0.4718, 0.0482, 0.3424], ["S", "2a", 0.0573, 0.2958, 0.4496], ["S", "2a", 0.4716, 0.9784, 0.8325]]}}, "measured": ["Measured at 120 K: a = 5.711 Å, b = 8.941 Å, c = 12.990 Å and β = 101.71° (Acta Crystallographica C, 1994; COD 2009751). The relaxed volume is 4.2% smaller. In the measured cell, the relaxed fractional coordinates put every atom but H within 0.12 Å of its measured place, and every H within 0.34 Å. A measured place of H is often rough, above all where it was found with X-rays, which hardly see H and put it too near the atom that it is bonded to."], "notes_on_the_results": {"notes": ["DFT reaches this structure both by itself and after a learned potential has taken the relaxation's first steps. No distortion of lower symmetry was looked for, except any that an order of spins or orbitals brings, so the crystal may be unstable against one.", "The strongest bonds, judged by their lengths, form separate C₈H₁₄O₁₀S₂ groups, and the shortest contact between those is H–O at 1.82 Å. Between atoms other than H it is O–O at 2.76 Å.", "No moments survive from a start with parallel spins.", "The band gap is indirect, from Γ to the zone-boundary point k = (0.5, 0, −0.5). The least direct gap lies at Γ. Here k is in the reciprocal axes of the conventional cell."]}, "run_times": {"relaxation_and_ground_state": ["The learned potential PET-MAD, first guess at the structure, which DFT may not use (68 atoms): 56 s on 4 vCPUs (AMD EPYC).", "r²SCAN+rVV10 single point, 2 runs (68 atoms, 16 k-points, spin-polarised): 21 to 34 s each on 16 vCPUs (Intel Xeon).", "r²SCAN+rVV10 relaxation, 4 runs (68 atoms): from 44 s (16 k-points, 10 steps) to 60 s (72 k-points, 2 steps) on 16 vCPUs (Intel Xeon), summing to 3.5 min.", "r²SCAN+rVV10 single point with band energies, 2 runs (68 atoms, 16 k-points): 26 s (bands at 10 k-points) and 55 s (bands at 53 k-points) on 16 vCPUs (Intel Xeon).", "Together these used 95 vCPU-minutes."]}}